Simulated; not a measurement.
{"formula": "Na4Co3PaO8", "space_group": "C2/m", "property": "relaxed structure and formation energy", "method": {"name": "r²SCAN+U (U = 2.3 eV on Co)", "program": "dft", "known_error": "On oxides and halides with a U in our tests, it missed measured formation enthalpies by 0.03 eV per atom and volumes by 1% on average."}, "notes": ["A learned potential took the relaxation's first steps, and DFT finished it. No distortion of lower symmetry was looked for, except any that an order of spins or orbitals brings, so the crystal may be unstable against one.", "The values with spin–orbit coupling rest on a further run, with no atom moved and the spins started along c. All the others leave it out. With Pa to Cm we haven't tested the coupling's effect on the formation energy against measurement, and it can differ much between functionals and between programs.", "The hull is built from a list of measured and predicted phases of these elements, in the same method. Most of those were relaxed by a learned potential and then loosely by DFT, which in a few left the potential's cell as it was.", "The energies of the metals with a U, and of O₂, F₂ and Cl₂, each have a shift that is fitted to measured formation enthalpies.", "A label such as Na1 counts that element's sites, in the structure's order.", "The formation energy is relative to bcc Na, Co's fitted energy, tetragonal Pa and O₂'s fitted energy.", "Our list of phases has no other structure of this formula, so none was compared.", "Few compounds of Pa have been made, so a missing competing phase is likelier than usual.", "Protactinium has no stable isotope, so this crystal is radioactive.", "In our tests on oxides, the gap in r²SCAN with a U missed measured ones by 0.5 eV on average, and was about as often too wide as too narrow.", "r²SCAN+U can choose the wrong magnetic order, or give one to a crystal that really has none.", "With a U, an order of the d orbitals can distort a crystal far more than it really does."], "caution": "Some of these results are doubtful; see the notes after them.", "values": {"formation_energy_eV_per_atom": -2.041, "energy_above_hull_meV_per_atom": 54, "band_gap_eV": 1.13, "density_g_per_cm3": 5.6, "volume_Å3_per_atom": 11.64, "magnetic_order": "ferrimagnetic", "kind_of_order_is_decided_in_this_method": false, "net_moment_μB_per_formula_unit": 2.0, "formation_energy_with_spin_orbit_eV_per_atom": -2.048, "band_gap_with_spin_orbit_eV": 1.1, "dimensions_of_bonding": 3, "is_polar": false, "nearest_neighbours_Å": {"Co–O": 1.9, "Pa–O": 2.17, "Na–O": 2.34}, "neighbours": {"Na1": "6 O (2 at 2.35 and 4 at 2.38 Å) [NaO₆ octahedron, angles 83 to 97°]", "Na2": "6 O (4 at 2.36 and 2 at 2.63 Å) [NaO₆ octahedron, uneven bonds, angles 82 to 98°]", "Na3": "6 O (2 at 2.34, 2 at 2.40 and 2 at 2.47 Å) [NaO₆ octahedron, angles 77 to 103°]", "Co1": "6 O (2 at 1.90 and 4 at 2.19 Å, the nearest two 180° apart) [CoO₆ octahedron, uneven bonds, angles 86 to 94°]", "Co2": "6 O (2 at 2.14, 2 at 2.16 and 2 at 2.18 Å) [CoO₆ octahedron, angles 81 to 99°]", "Pa": "6 O (2 at 2.17 and 4 at 2.18 Å) [PaO₆ octahedron]", "O1": "3 Co (1 at 1.90 and 2 at 2.14 Å) and 3 Na (2 at 2.47 and 1 at 2.63 Å)", "O2 and O3": "2 Co at 2.16 to 2.19 Å, 1 Pa at 2.17 to 2.18 Å and 3 Na at 2.34 to 2.40 Å"}, "shortest_distances_of_other_pairs_Å": {"Na–Na": 3.13, "Co–Co": 3.13, "Co–Pa": 3.13, "Na–Co": 3.27, "Na–Pa": 3.27}, "lowest_mixture_of_other_formulas": [{"formula": "Na3PaO4", "space_group": "Fmmm", "share_of_atoms": 0.5, "formation_energy_eV_per_atom": -2.807, "structure_is_by_analogy": true}, {"formula": "CoO", "space_group": "P6_3mc", "share_of_atoms": 0.25, "formation_energy_eV_per_atom": -1.233, "structure_is_from": "the Materials Project"}, {"formula": "NaCoO2", "space_group": "R-3m", "share_of_atoms": 0.25, "formation_energy_eV_per_atom": -1.532, "structure_is_from": "the Materials Project"}], "energy_above_that_mixture_meV_per_atom": 54}, "structure": {"cell": {"a": 10.809, "b": 6.322, "c": 6.545, "beta": 123.57}, "sites": [["Na", "2a", 0, 0, 0], ["Na", "2b", 0, 0.5, 0], ["Na", "4e", 0.25, 0.25, 0], ["Co", "2c", 0, 0, 0.5], ["Co", "4f", 0.25, 0.25, 0.5], ["Pa", "2d", 0, 0.5, 0.5], ["O", "4i", 0.2105, 0, 0.6786], ["O", "4i", 0.259, 0, 0.2844], ["O", "8j", 0.0081, 0.2513, 0.2771]], "relaxed_in": "r²SCAN+U (U = 2.3 eV on Co)", "before_relaxation": {"source": "a calculated one from the Alexandria database", "space_group": "R-3m", "cell": {"a": 6.297, "c": 16.657}, "sites": [["Na", "3a", 0, 0, 0], ["Na", "9e", 0.5, 0, 0], ["Co", "9d", 0.5, 0, 0.5], ["Pa", "3b", 0, 0, 0.5], ["O", "6c", 0, 0, 0.2243], ["O", "18h", 0.1665, 0.8335, 0.5734]]}}, "notes_on_the_results": {"notes": ["The crystal's relaxation began in space group R-3m with 16 atoms in the primitive cell, and didn't keep that symmetry.", "Through its 6 O, Na1 shares edges with 6 Na and 6 Co, and corners with 6 Pa. Through their 6 O, Na2 and Na3 each share edges with 6 Na, 4 Co and 2 Pa, and corners with 6 Co. Through its 6 O, each Co shares edges with 6 Na, 4 Co and 2 Pa, and corners with 6 Na. Through its 6 O, Pa shares edges with 6 Na and 6 Co, and corners with 6 Na.", "The CoO in the mixture lies 4 meV per atom below its usual form, which is in space group Fm-3m (COD 1533087).", "Against the structure on which the magnetic orders were first compared, the lowest one's relaxation strains the crystal by up to 1.0% and shifts atoms by up to 0.17 Å.", "Occupations of the d shells' natural orbitals, out of 1 for each spin, with U = 2.3 eV on Co: Co2, majority 1.00 × 3, 0.99, 0.98 and minority 0.99, 0.98, 0.14, 0.12, 0.04; Co1, majority 1.00 × 4, 0.99 and minority 0.99, 0.38, 0.22, 0.19, 0.18.", "The electrons with a U may settle in several states, and this is the lowest that a search found in this cell. The orbitals with a U have less symmetry than the starting structure, and the atoms were free to follow.", "Whether the band gap is direct is left open, since the calculated cell is nearly 4 copies of a smaller one, whose bands it folds together."]}, "run_times": {"relaxation_and_ground_state": ["The learned potential PET-OMat, first guess at the structure, which DFT may not use (16 atoms): 16 s on 4 vCPUs (Intel Xeon).", "r²SCAN+U single point, 14 runs (16 atoms): from 12 s (100 k-points, light settings) to 4.5 min (4×4×4 k-mesh, spin-polarised) on 4 vCPUs (Intel Xeon), summing to 20 min.", "r²SCAN+U single point, 12 runs (spin-polarised): from 20 s (32 atoms, 50 k-points, light settings) to 7.3 min (16 atoms, 1,296 k-points) on 16 vCPUs (Intel Xeon), summing to 22 min.", "r²SCAN+U search for the lowest filling of the orbitals, 6 runs (16 atoms, 16 k-points, spin-polarised, light settings): 52 s to 9.3 min each on 4 vCPUs (Intel Xeon), summing to 21 min.", "r²SCAN+U relaxation, 8 runs (16 atoms, spin-polarised): from 88 s (6×6×6 k-mesh, 6 steps) to 15 min (6×6×6 k-mesh, 11 steps) on 16 vCPUs (Intel Xeon), summing to 39 min.", "r²SCAN+U single point with band energies, 2 runs (16 atoms, 1,296 k-points, spin-polarised): 4.8 min (bands at 107 k-points) and 6.1 min (bands at 36 k-points) on 16 vCPUs (Intel Xeon).", "r²SCAN+U single point with band energies (16 atoms, 36 k-points, bands at 15 k-points, spin-polarised): 99 s on 4 vCPUs (Intel Xeon).", "r²SCAN+U+SOC single point with band energies (16 atoms, 36 k-points, bands at 15 k-points): 2.3 min on 16 vCPUs (Intel Xeon).", "Together these used 23 vCPU-hours."]}}